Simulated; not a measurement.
{"formula": "PbTe2", "space_group": "Pa-3", "property": "electronic permittivity and Born charges", "method": {"name": "HSE06 perturbation theory, with the ions held, on the structure from r²SCAN+rVV10", "program": "dft", "known_error": "In our tests of HSE06 on 19 crystals without moments, the electronic permittivity was typically 2% from the measured one, and at worst 35% too low."}, "notes": ["Those differ slightly, which adds to the error of any difference between the runs, and can by itself fail a check.", "The structure's stability wasn't tested in HSE06.", "The remaining notes are on the crystal's structure and ground state.", "Without spin–orbit coupling, the gap in r²SCAN+rVV10 of a compound of Pb, Bi or Po can be far wider than the real one, as it is in PbTe and Bi₂Te₃.", "With spin–orbit coupling a gap in r²SCAN+rVV10 is usually too narrow, so it needn't be nearer the real one than the gap without."], "caution": "Some of these results are doubtful; see the notes after them.", "structure": {"cell": {"a": 7.683}, "sites": [["Pb", "4a", 0, 0, 0], ["Te", "8c", 0.3964, 0.3964, 0.3964]], "relaxed_in": "r²SCAN+rVV10", "starting_structure": "a calculated one from the Alexandria database"}, "values": {"electronic_permittivity": null, "refractive_index": null, "principal_refractive_indices": null, "birefringence": null, "reflectance_below_the_gap": null, "electronic_polarisability_Å3_per_formula_unit": null, "electronic_permittivity_tensor": null, "born_charges_e": null}, "ground_state": {"method": "r²SCAN+rVV10", "program": "dft", "energy_above_hull_meV_per_atom": 69, "magnetic_order": "none"}, "notes_on_the_results": {"notes": ["The numbers that follow are only as calculated, and are too unsure to count as results. The response to a field didn't converge with the k-points of our usual mesh, and no finer one was run.", "Electronic permittivity ε∞, with the ions held: 11.64. Well below the gap and above the vibrations, the mean gives a refractive index of 3.411.", "Born charges in e, as means over directions: Pb +3.98 (principal values +3.27, +4.33 and +4.33), Te −1.99 (principal values −2.82, −2.82 and −0.32).", "Where the gap without exact exchange is narrow or closed, as it is here, HSE06's electronic permittivity can be far off.", "Spin–orbit coupling closes the gap in r²SCAN+rVV10, so these values, which leave it out, may be far off.", "The remaining notes are on the crystal's structure and ground state.", "Another structure of this formula, one built by analogy with a form of PbSe₂, in space group I4/mcm, lies 19 meV per atom below the crystal.", "Spin–orbit coupling takes the ground state's density of states at the Fermi level from 0.00 to 0.04 per eV per atom."]}, "run_times": {"this_property": ["HSE06 single point (12 atoms, 3×3×3 k-mesh): 34 s on 16 vCPUs (Intel Xeon).", "HSE06 DFPT permittivity and Born charges with their ground state (12 atoms, 3×3×3 k-mesh): 4.3 min on 32 vCPUs (Intel Xeon).", "r²SCAN DFPT permittivity and Born charges with their ground state (12 atoms, 3×3×3 k-mesh): 39 s on 16 vCPUs (Intel Xeon).", "r²SCAN DFPT permittivity and Born charges with their ground state (12 atoms, 5×5×5 k-mesh, further k-points of its own for the field's response): 99 s on 16 vCPUs (AMD EPYC).", "Together these used 3.1 vCPU-hours."]}}